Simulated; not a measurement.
{"formula": "TaMn", "space_group": "Pm-3m", "property": "relaxed structure and formation energy", "method": {"name": "r²SCAN", "program": "our DFT code", "known_error": "On alloys and other crystals with few anions or none in our tests, it missed measured formation enthalpies by 0.05 eV per atom and volumes by 1.5% on average. Its competing phases and elements may have used any of our builds. Put on one zero, their energies agreed within 0.13 meV per atom in nine of ten, but about one magnetic run in fifty ended in another state."}, "notes": ["A learned potential took the relaxation's first steps, and DFT finished it. No distortion of lower symmetry was looked for, except any that an order of spins or orbitals brings, so the crystal may be unstable against one.", "The values with spin–orbit coupling rest on a further run, with no atom moved. All the others leave it out. In our tests on six compounds, our DFT code and VASP differed by 0.01 eV per atom on average in the coupling's effect on the formation energy.", "In our tests the cohesive energies of 22 transition metals missed by 0.4 eV per atom on average, and a compound carries its elements' errors in proportion.", "The states at the Fermi level are averaged over about 0.1 eV.", "The formation energy is relative to bcc Ta and antiferromagnetic δ-Mn (lower in r²SCAN than its usual form)."], "values": {"formation_energy_eV_per_atom": -0.131, "energy_above_hull_meV_per_atom": 0, "cohesive_energy_eV_per_atom": 5.72, "band_gap_eV": 0.0, "states_at_fermi_level_per_eV_per_atom": 0.22, "unenhanced_sommerfeld_coefficient_mJ_per_K2_per_mol_of_atoms": 0.51, "density_g_per_cm3": 13.87, "volume_Å3_per_atom": 14.12, "magnetic_order": "none", "formation_energy_with_spin_orbit_eV_per_atom": -0.145, "band_gap_with_spin_orbit_eV": 0.0, "states_at_fermi_level_with_spin_orbit_per_eV_per_atom": 0.21, "dimensions_of_bonding": 3, "is_polar": false, "nearest_neighbours_Å": {"Ta–Mn": 2.64}, "neighbours": {"Ta": "8 Mn at 2.64 Å and 6 Ta at 3.05 Å", "Mn": "8 Ta at 2.64 Å and 6 Mn at 3.05 Å"}, "lowest_mixture_of_other_formulas": [{"formula": "Ta5Mn3", "space_group": "P4/mmm", "share_of_atoms": 0.571, "formation_energy_eV_per_atom": -0.087, "structure_is_from": "Alexandria"}, {"formula": "TaMn2", "space_group": "P6_3/mmc", "share_of_atoms": 0.429, "formation_energy_eV_per_atom": -0.095, "structure_is_from": "the Materials Project"}], "energy_above_that_mixture_meV_per_atom": -40}, "structure": {"cell": {"a": 3.045}, "sites": [["Ta", "1a", 0, 0, 0], ["Mn", "1b", 0.5, 0.5, 0.5]], "relaxed_in": "r²SCAN", "before_relaxation": {"source": "a calculated one, made by putting other elements into a structure from the Materials Project or the Crystallography Open Database and relaxing it with the learned potential PET-OMat", "space_group": "Pm-3m", "cell": {"a": 3.061}, "sites": [["Ta", "1a", 0, 0, 0], ["Mn", "1b", 0.5, 0.5, 0.5]]}}, "notes_on_the_results": {"notes": ["The hull is built from a list of measured and predicted phases of these elements, in the same method. Most of those were relaxed by a learned potential and then loosely by DFT, which in a few left the potential's cell as it was. Where a further search of such a phase's structure and magnetic order ended lower and lowers the hull, that result counts.", "Learned potentials relaxed some other structures of this formula and put them higher, and DFT didn't calculate them. The nearest is in space group R-3m, and is estimated to lie about 70 meV per atom higher.", "The relaxed crystal is itself among the listed phases, one built by analogy with a form of TaTc.", "No lower state came from starting with parallel or opposed spins.", "Its electrons could fill whole bands, but these overlap the next by at least 1.46 eV."]}, "run_times": {"relaxation_and_ground_state": ["Our DFT code, r²SCAN single point (2 atoms, 500 k-points, spin-polarised): 5 s on 4 vCPUs (Intel Xeon).", "Our DFT code, r²SCAN relaxation, 2 runs (2 atoms): 4 s (3,456 k-points, 4 steps) and 6 s (8,788 k-points, 5 steps) on 4 vCPUs.", "Our DFT code, r²SCAN single point, 10 runs (light settings): from 4 s (2 atoms, 2,048 k-points) to 19 s (8 atoms, 512 k-points, spin-polarised) on 4 vCPUs (AMD EPYC), summing to 97 s.", "Our DFT code, r²SCAN single point, 2 runs (2 atoms, spin-polarised, light settings): 7 s (2,048 k-points) and 8 s (13×13×13 k-mesh) on 4 vCPUs (AMD EPYC).", "Our DFT code, r²SCAN relaxation, 2 runs (4 atoms, 576 k-points, spin-polarised, 7 steps): 19 to 20 s each on 4 vCPUs (AMD EPYC).", "Our DFT code, r²SCAN single point with band energies (2 atoms, 1,458 k-points, bands at 248 k-points): 5 s on 4 vCPUs (Intel Xeon).", "Our DFT code, r²SCAN single point with density of states (2 atoms, 5,324 k-points): 6 s on 4 vCPUs (Intel Xeon).", "Our DFT code, r²SCAN+SOC single point with density of states (2 atoms, 5,324 k-points): 10 s on 4 vCPUs (Intel Xeon).", "Together these used 12 vCPU-minutes."]}}